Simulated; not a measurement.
{"formula": "MgHgSn2P4", "space_group": "I-4", "property": "point defect", "of": {"defect": "C on P's site"}, "method": {"name": "DD-RSH-CAM supercell at one k-point, with the atoms held where r²SCAN+rVV10 left them after a search in PBEsol, and corrected for its size", "program": "VASP 6.6.1, with our DFT code for the band gap and the permittivities, and pydefect 0.10.1 for the correction", "known_error": "Four deep acceptors' levels were 0.4 to 1.2 eV deeper than measured."}, "notes": ["Charges from +1 to −1 were calculated, in a supercell of 48 atoms whose images lie 10.9 Å apart. There, at one mean-value k-point, away from Γ, VASP relaxed ten defect structures with PBEsol, and then, with r²SCAN+rVV10, the best at each charge that the defect held. A relaxation stops, often at its first step in the second functional, once it is predicted to gain under 4 meV more in the first or 8 meV in the second, and that gain is counted. One that runs out of steps may have up to 50 meV left. The size correction (after Kumagai and Oba) uses a static permittivity of 13.6 to 13.9 by axis.", "Only the nearest neighbours are listed, so longer bonds may be left out.", "A shallow level's depth isn't the hybrid's own, since the model takes its mass and permittivity from the study in r²SCAN.", "The remaining notes are on the crystal's structure and ground state.", "Without spin–orbit coupling, a narrow gap in r²SCAN+rVV10 of a compound of Sb, Te, Hg or Tl can be too wide as well as too narrow."], "caution": "Some of these results are doubtful; see the notes after them.", "values": {"host_band_gap_eV": 1.38, "stable_charges": [0, -1], "transition_levels": [{"charges": "0/-1", "above_valence_band_eV": 0.03, "below_conduction_band_eV": 1.35, "kind": "shallow acceptor"}]}, "structure": {"cell": {"a": 5.889, "c": 11.505}, "sites": [["Mg", "2a", 0, 0, 0], ["Hg", "2c", 0, 0.5, 0.25], ["Sn", "2b", 0, 0, 0.5], ["Sn", "2d", 0, 0.5, 0.75], ["P", "8g", 0.2457, 0.2527, 0.6237]], "relaxed_in": "r²SCAN+rVV10", "starting_structure": "a calculated one from the Open Quantum Materials Database"}, "ground_state": {"method": "r²SCAN+rVV10", "program": "our DFT code", "energy_above_hull_meV_per_atom": 43, "magnetic_order": "none"}, "notes_on_the_results": {"notes": ["VASP then ran DD-RSH-CAM on two of the defect's structures and on the perfect cell, with the atoms held. Those are the states that were stable in r²SCAN or might become so, and the hybrid hasn't tested any other charge. The valence-band top is the perfect cell's highest level, moved by r²SCAN's step from its k-point to the true top, and the gap of 1.4 eV is DD-RSH-CAM's by our DFT code. These values leave out spin–orbit coupling, which narrows the ground state's gap by 0.02 eV. DD-RSH-CAM's share of exact exchange falls from 100% at short range to 10% at long range, which is the inverse of the crystal's electronic permittivity, and is half way between at 0.4 Å.", "As the Fermi level rises through the gap, the defect's charge goes from 0 to −1. (0/−1) is shallow: no deeper state of its hole was found, and a hydrogen-like model with a calculated band mass of 0.44 free-electron masses binds it by roughly 0.031 eV. No positive state was found to be stable in the gap.", "Counting from the valence-band top, the study from r²SCAN+rVV10's energies, in HSE06's gap of 1.3 eV, has (0/−1) shallow, about 0.031 eV from the valence-band top by a hydrogen-like model.", "At a charge of −1, it has 2 Sn at 2.16 Å, 1 Mg at 2.17 Å and 1 Hg at 2.25 Å, where P had 2 Sn at 2.52 Å, 1 Mg at 2.53 Å and 1 Hg at 2.56 Å.", "In DD-RSH-CAM some of the charge is in a band at a charge of 0, so that state is left out.", "These further numbers aren't settled. A state at a charge of 0 isn't counted, since some of the charge is in a band. If it is counted, then by DD-RSH-CAM's own states, at 0 and −1, (0/−1) lies 0.18 eV above the valence-band top. The energy of so spread a hole depends on the cell. At its one k-point, the perfect crystal's highest filled level lies 0.15 eV below the valence-band top, and the hole gains up to 0.17 eV by exchange with itself."]}, "run_times": {"this_property": ["Our DFT code, r²SCAN DFPT permittivity and Born charges with their ground state (8 atoms, 128 k-points, 9×9×9 k-mesh for the density and further k-points of its own for the field's response): 1.8 min on 16 vCPUs (Intel Xeon).", "Our DFT code, RPA@r²SCAN dielectric matrix at one q-point with its ground state (8 atoms, 4 k-points, 832 empty bands, 150 eV screening cutoff): 16 s on 16 vCPUs (AMD EPYC).", "Our DFT code, DD-RSH-CAM single point (8 atoms, 75 k-points): 50 s on 16 vCPUs (AMD EPYC).", "Our DFT code, DD-RSH-CAM's screened stand-in single point with band energies (8 atoms, 75 k-points, bands at 1 k-point): 68 s on 16 vCPUs (AMD EPYC).", "Our DFT code, r²SCAN single point, 2 runs (8 atoms): 6 s (4×4×4 k-mesh) and 10 s (200 k-points) on 4 vCPUs (AMD EPYC).", "Our DFT code, r²SCAN single point with band energies, 2 runs (8 atoms, 4×4×4 k-mesh): 6 s (bands at 18 k-points) and 11 s (bands at 62 k-points) on 4 vCPUs (AMD EPYC).", "Our DFT code, HSE06 single point with band energies (8 atoms, 75 k-points, bands at 2 k-points): 27 s on 16 vCPUs (AMD EPYC 9R45).", "Our DFT code, r²SCAN single point with band energies (8 atoms, 5×5×5 k-mesh, bands at 4 k-points): 28 s on 4 vCPUs (AMD EPYC 7R43).", "Our DFT code, r²SCAN DFPT Γ-point phonons, permittivity and Born charges with their ground state (8 atoms, 128 k-points, 9×9×9 k-mesh for the density and further k-points of its own for the field's response): 85 s on 16 vCPUs (Intel Xeon).", "pydefect, finite-size charge corrections, 10 runs: 2 to 3 s each on 4 vCPUs (AMD EPYC), summing to 21 s.", "Its runs, timed or not, include those on the perfect crystal, and the semilocal search for the defect's structures."]}}